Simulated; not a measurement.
{"formula": "SiC", "crystal": "3C-SiC", "space_group": "F-43m", "property": "how much a point defect lowers the lattice thermal conductivity", "of": {"defect": "H on C's site", "site": "4c (0.25, 0.25, 0.25)", "charge": 1, "unpaired_electrons": 0, "guest's_distance_from_that_site_in_r²SCAN_Å": 1.02, "masses_amu": {"H": 1.0, "C": 12.0}, "1e20_per_cm3_as_percent_of_the_atoms": 0.1}, "series": ["Defects on C's site in 3C-SiC, at a charge of +1, as scatterers of heat", "H on C's site in 3C-SiC, at each charge, as a scatterer of heat", "H on C's site in different crystals, at a charge of +1, as a scatterer of heat"], "method": {"programs": "VASP 6.6.1 for the forces, phono3py 4.13 for three-phonon scattering and the Boltzmann equation, FourPhonon 1.3 for four-phonon scattering, and our own scripts for the sum over the three lowest branches, isotope scattering (by Tamura's formula), relaxations, force constants and T-matrix", "steps": ["The defect's spin and starting structure were taken from a separate search of ours in VASP, among several structures. By that search's energies in r²SCAN, set against HSE06's band edges, this is its stable charge for Fermi levels from 0.94 to 2.09 eV above the valence-band top, in a gap of 2.23 eV.", "It was relaxed in r²SCAN in supercells of 64 and 216 sites, and from r²SCAN's structure in HSE06 and in PBEsol in 64, each at that method's own lattice constants, in a uniform background charge. Since one k-point can distort a defect in the small supercell, r²SCAN relaxed it there with 4 symmetric ones, and the force that one alone then leaves was taken out of the other two methods' relaxations. Its distances and stretching constants are given for the large supercell in r²SCAN, and for the small one in the other two.", "In each of those, force constants were calculated for the guest and its first neighbours, and for any far-moved or spin-bearing atoms and their neighbours, by moves of ±0.02 Å, with symmetry used for equivalent atoms. In r²SCAN's small supercell that was done for the nearest 19 atoms, out to about the second neighbours, and every method takes the outer ones' part from there. HSE06 and PBEsol take the change from the small supercell to the large one from r²SCAN. Further out, to about 8 Å, the change in the force constants comes from the defect's strain and the pure crystal's third-order constants.", "Each phonon's rate of scattering is the T-matrix's, which holds to all orders for one defect in an endless crystal (after Mingo and others, 2010). It's averaged over the defect's orientations, multiplied by the concentration, and added to the phonon's other rates. A rate that is given for a frequency is a weighted mean over the phonons within about 12% of it, each scaled to it as the fourth power (or within about 20% and as the square, for the pure crystal's). So near a sharp resonance it can be far from the rate at that very frequency. Mass and bonds interfere, so their separate parts don't add up to the whole. A resonance here is a frequency at which one scattering channel's phase shift rises through an odd multiple of π/2, where that channel scatters as strongly as it can. It may be sharp or very broad, and is counted only if the shift goes on by at least 0.1π before it falls back. The shifts are found with the crystal's spectrum smoothed over about 0.2% of its highest frequency, so a resonance that needs a sharper feature of that spectrum, such as a flat band's edge, isn't counted. In 200 tests on coarser grids of frequencies and wavevectors, 96% gave the same result within 3%. In the others the lowest resonance moved by up to 60%, or was found on only one grid.", "The pure crystal was relaxed in each method, at 0 K and with no thermal expansion. HSE06's was relaxed in r²SCAN with the hybrid's change in the forces and stress added, as found in a supercell of 64 atoms.", "Its harmonic force constants come from moving each atom by ±0.02 Å, in r²SCAN in a supercell of 216 atoms. HSE06's and PBEsol's are those, plus the method's own difference from r²SCAN in 64 atoms. Each supercell has one k-point, away from Γ, and a cutoff of 420 eV. The dipoles' long-range part has VASP's Born charges in PBEsol, and the electronic permittivity in r²SCAN from our DFT code. It's multiplied by 1.02 in HSE06 and 0.92 in PBEsol, as fitted to their distant force constants.", "Its third- and fourth-order constants were fitted to the forces in small, randomly shaken supercells, in r²SCAN and in PBEsol. HSE06 has no fit of its own. It takes r²SCAN's, with the third order multiplied by 1.02, the ratio of the two methods' cubic forces in one shaken supercell.", "The conductivity is the lattice's alone, with three-phonon, four-phonon and natural isotope scattering, and is a mean over directions unless one is named. Relaxation times were summed over a mesh of 29,791 wavevectors, except in the three lowest branches, which our own script summed over 6,000 distinct ones that crowd towards Γ. There the three- and four-phonon rates are interpolated, with the three-phonon ones near Γ calculated on meshes two and four times as fine. For longer waves than were calculated, both are taken to fall as the square of the frequency. What the full solution of the Boltzmann equation adds to the relaxation times' result was taken from a mesh of 9,261 wavevectors, and the tunnelling between branches was added."], "known_error": "This method missed our pass mark against measurements at 300 K. For 11 impurities that give few free carriers, r²SCAN's added thermal resistivity is typically off by a factor of 1.6, either way, where the mark was 1.5. The worst three are off by 2.5 to 3, and the conductivity itself typically by 22%. Of 21 pairs of their samples that differ clearly, 15 are in the right order. A twelfth impurity gave no result. It's much worse for dopants that give free carriers. For five in Si, 3C-SiC and GaN, the measured added resistivity is typically four times r²SCAN's, and can be far more, probably because the carriers' own scattering is left out. So these values aren't those of a crystal with that many free carriers. The change in the force constants is cut off beyond the nearest atoms, in every method alike. Against r²SCAN's own forces for a frozen sound wave, on ten dopants, that put the bonds' part of the scattering off by about 10% in the middle of the acoustic band, and by a typical factor of 1.5 (2.7 at worst) at the lowest frequencies tested, either way. Against published calculations of 12 defects, r²SCAN's added resistivity is within 40% for nine. For three shallow dopants it's about two to four times smaller than theirs, which we haven't explained."}, "results": {"r²SCAN": {"mean_conductivity_at_300_K_without_free_carriers_W_per_m_K": {"pure": 477, "1e17 per cm³": 474, "1e18 per cm³": 453, "1e19 per cm³": 344, "1e20 per cm³": 154, "1e21 per cm³": 41.5}, "defects_per_cm3_that_lower_it_by": {"a tenth": 2.3e+18, "half": 3.6e+19}, "with_1e20_defects_per_cm3": {"fall_at_300_K_percent": 68, "added_thermal_resistivity_at_300_K_m_K_per_kW": 4.4, "conductivity_at_300_K_with_part_of_the_scattering_W_per_m_K": {"the change of mass alone": 452, "the change of the bonds alone": 146}, "other_conductivities_W_per_m_K": {"at 200 K": {"pure": 921, "with_defects": 198}, "at 400 K": {"pure": 317, "with_defects": 129}, "at 600 K": {"pure": 190, "with_defects": 97.5}, "with boundaries that limit free paths to 20 nm, at 300 K": {"pure": 37.9, "with_defects": 28.3}, "with boundaries that limit free paths to 100 nm, at 300 K": {"pure": 115, "with_defects": 56.1}, "with boundaries that limit free paths to 1000 nm, at 300 K": {"pure": 282, "with_defects": 84.2}}, "below_which_half_of_the_heat_is_carried_by_relaxation_times_at_300_K": {"frequency_THz": {"pure": 5.7}, "free_path_nm": {"pure": 470}}, "mean_scattering_rates_of_phonons_at_300_K_per_ns": {"2 THz": {"by_the_defects": 1.7, "by_their_mass_alone": 0.0096, "by_their_bonds_alone": 1.9, "in_the_pure_crystal": 1.9}, "3 THz": {"by_the_defects": 17, "by_their_mass_alone": 0.049, "by_their_bonds_alone": 25, "in_the_pure_crystal": 9.2}, "4 THz": {"by_the_defects": 160, "by_their_mass_alone": 0.15, "by_their_bonds_alone": 300, "in_the_pure_crystal": 8.1}, "6 THz": {"by_the_defects": 150, "by_their_mass_alone": 0.77, "by_their_bonds_alone": 210, "in_the_pure_crystal": 25}, "8 THz": {"by_the_defects": 140, "by_their_mass_alone": 2.8, "by_their_bonds_alone": 160, "in_the_pure_crystal": 28}, "12 THz": {"by_the_defects": 100, "by_their_mass_alone": 6.0, "by_their_bonds_alone": 110, "in_the_pure_crystal": 100}}}, "lowest_resonance": {"frequency_THz": 4.6}, "the_guest's_neighbours": [{"to": "2 Si", "distance_Å": 1.64, "stretching_constant_eV_per_Å2": 1.7}, {"to": "2 Si", "distance_Å": 2.65, "stretching_constant_eV_per_Å2": 0.8}], "C's_neighbours_in_the_pure_crystal": [{"to": "4 Si", "distance_Å": 1.89, "stretching_constant_eV_per_Å2": 10.0}], "principal_stiffnesses_against_moving_that_atom_alone_eV_per_Å2": {"H": [3.0, 3.5, 7.8], "C in the pure crystal": [25.4, 25.4, 25.4]}}, "HSE06": {"mean_conductivity_at_300_K_without_free_carriers_W_per_m_K": {"pure": 517, "1e17 per cm³": 514, "1e18 per cm³": 489, "1e19 per cm³": 366, "1e20 per cm³": 159, "1e21 per cm³": 42.6}, "defects_per_cm3_that_lower_it_by": {"a tenth": 2.1e+18, "half": 3.2e+19}, "with_1e20_defects_per_cm3": {"fall_at_300_K_percent": 69, "added_thermal_resistivity_at_300_K_m_K_per_kW": 4.3, "conductivity_at_300_K_with_part_of_the_scattering_W_per_m_K": {"the change of mass alone": 487, "the change of the bonds alone": 150}, "other_conductivities_W_per_m_K": {"at 200 K": {"pure": 986, "with_defects": 203}, "at 400 K": {"pure": 344, "with_defects": 133}, "at 600 K": {"pure": 207, "with_defects": 102}, "with boundaries that limit free paths to 20 nm, at 300 K": {"pure": 39.1, "with_defects": 28.9}, "with boundaries that limit free paths to 100 nm, at 300 K": {"pure": 121, "with_defects": 57.8}, "with boundaries that limit free paths to 1000 nm, at 300 K": {"pure": 305, "with_defects": 87.3}}, "below_which_half_of_the_heat_is_carried_by_relaxation_times_at_300_K": {"frequency_THz": {"pure": 5.8}, "free_path_nm": {"pure": 510}}, "mean_scattering_rates_of_phonons_at_300_K_per_ns": {"2 THz": {"by_the_defects": 1.7, "by_their_mass_alone": 0.0097, "by_their_bonds_alone": 1.9, "in_the_pure_crystal": 1.9}, "3 THz": {"by_the_defects": 16, "by_their_mass_alone": 0.049, "by_their_bonds_alone": 23, "in_the_pure_crystal": 8.5}, "4 THz": {"by_the_defects": 130, "by_their_mass_alone": 0.15, "by_their_bonds_alone": 270, "in_the_pure_crystal": 7.4}, "6 THz": {"by_the_defects": 150, "by_their_mass_alone": 0.78, "by_their_bonds_alone": 220, "in_the_pure_crystal": 22}, "8 THz": {"by_the_defects": 150, "by_their_mass_alone": 2.9, "by_their_bonds_alone": 160, "in_the_pure_crystal": 28}, "12 THz": {"by_the_defects": 100, "by_their_mass_alone": 6.4, "by_their_bonds_alone": 110, "in_the_pure_crystal": 91}}}, "lowest_resonance": {"frequency_THz": 4.8}, "the_guest's_neighbours": [{"to": "2 Si", "distance_Å": 1.64, "stretching_constant_eV_per_Å2": 1.6}, {"to": "2 Si", "distance_Å": 2.63, "stretching_constant_eV_per_Å2": 0.8}], "C's_neighbours_in_the_pure_crystal": [{"to": "4 Si", "distance_Å": 1.88, "stretching_constant_eV_per_Å2": 10.5}], "principal_stiffnesses_against_moving_that_atom_alone_eV_per_Å2": {"H": [2.8, 3.5, 7.7], "C in the pure crystal": [26.1, 26.1, 26.1]}}, "PBEsol": {"mean_conductivity_at_300_K_without_free_carriers_W_per_m_K": {"pure": 463, "1e17 per cm³": 460, "1e18 per cm³": 439, "1e19 per cm³": 331, "1e20 per cm³": 150, "1e21 per cm³": 42.2}, "defects_per_cm3_that_lower_it_by": {"a tenth": 2.2e+18, "half": 3.5e+19}, "with_1e20_defects_per_cm3": {"fall_at_300_K_percent": 68, "added_thermal_resistivity_at_300_K_m_K_per_kW": 4.5, "conductivity_at_300_K_with_part_of_the_scattering_W_per_m_K": {"the change of mass alone": 437, "the change of the bonds alone": 143}, "other_conductivities_W_per_m_K": {"at 200 K": {"pure": 892, "with_defects": 198}, "at 400 K": {"pure": 306, "with_defects": 123}, "at 600 K": {"pure": 182, "with_defects": 92.2}, "with boundaries that limit free paths to 20 nm, at 300 K": {"pure": 37.5, "with_defects": 27.9}, "with boundaries that limit free paths to 100 nm, at 300 K": {"pure": 113, "with_defects": 55.2}, "with boundaries that limit free paths to 1000 nm, at 300 K": {"pure": 279, "with_defects": 83.4}}, "below_which_half_of_the_heat_is_carried_by_relaxation_times_at_300_K": {"frequency_THz": {"pure": 5.5}, "free_path_nm": {"pure": 510}}, "mean_scattering_rates_of_phonons_at_300_K_per_ns": {"2 THz": {"by_the_defects": 1.6, "by_their_mass_alone": 0.011, "by_their_bonds_alone": 1.8, "in_the_pure_crystal": 2.6}, "3 THz": {"by_the_defects": 15, "by_their_mass_alone": 0.056, "by_their_bonds_alone": 21, "in_the_pure_crystal": 8.7}, "4 THz": {"by_the_defects": 130, "by_their_mass_alone": 0.18, "by_their_bonds_alone": 240, "in_the_pure_crystal": 7.2}, "6 THz": {"by_the_defects": 160, "by_their_mass_alone": 0.93, "by_their_bonds_alone": 230, "in_the_pure_crystal": 25}, "8 THz": {"by_the_defects": 130, "by_their_mass_alone": 3.7, "by_their_bonds_alone": 140, "in_the_pure_crystal": 32}, "12 THz": {"by_the_defects": 110, "by_their_mass_alone": 5.2, "by_their_bonds_alone": 110, "in_the_pure_crystal": 100}}}, "lowest_resonance": {"frequency_THz": 4.6}, "the_guest's_neighbours": [{"to": "2 Si", "distance_Å": 1.65, "stretching_constant_eV_per_Å2": 2.3}, {"to": "2 Si", "distance_Å": 2.64, "stretching_constant_eV_per_Å2": 0.8}], "C's_neighbours_in_the_pure_crystal": [{"to": "4 Si", "distance_Å": 1.89, "stretching_constant_eV_per_Å2": 10.1}], "principal_stiffnesses_against_moving_that_atom_alone_eV_per_Å2": {"H": [2.4, 2.9, 8.4], "C in the pure crystal": [24.3, 24.3, 24.3]}}}, "agreement": "At 300 K, 1e20 of these defects per cm³ lower the mean conductivity by 68% in r²SCAN, 69% in HSE06 and 68% in PBEsol. So the methods agree closely on the added resistivity, whose largest value is 1.04 times the smallest. Beside that of the C that it replaces, the guest's mean stiffness is 81% lower in r²SCAN, 82% lower in HSE06 and 81% lower in PBEsol. In every method the change of the bonds alone scatters more than that of mass. The lowest resonance is at 4.6 THz in r²SCAN, 4.8 THz in HSE06 and 4.6 THz in PBEsol.", "structure": {"host": {"cell_in_Å": {"r²SCAN": {"a": 4.354}, "HSE06": {"a": 4.344}, "PBEsol": {"a": 4.358}}, "sites_in_r²SCAN": [["Si", "4a", 0.0, 0.0, 0.0], ["C", "4c", 0.25, 0.25, 0.25]], "starting_structure": "a measured one from the Crystallography Open Database"}, "the_guest's_place_in_r²SCAN_as_fractions_of_the_cell": [0.485, 0.25, 0.25], "nearby_atoms_in_r²SCAN_in_Å_from_the_guest_with_x_along_a_and_y_in_the_plane_of_a_and_b": [["H", 0.0, 0.0, 0.0], ["Si", 0.25, 1.15, -1.15], ["Si", 0.25, -1.15, 1.15], ["C", 1.2, 2.2, 0.01], ["C", 1.2, 0.01, 2.2], ["C", 1.2, -2.2, -0.01], ["C", 1.2, -0.01, -2.2], ["Si", -2.24, -1.01, -1.01], ["Si", -2.24, 1.01, 1.01], ["Si", 2.29, 1.1, 1.1], ["Si", 2.29, -1.1, -1.1], ["C", -1.03, -2.1, -2.1], ["C", -1.03, 2.1, 2.1], ["C", -1.01, 2.13, -2.13], ["C", -1.01, -2.13, 2.13], ["C", 3.35, 0.0, 0.0]]}, "notes": {"on all the methods": ["These values are for this defect alone, spread at random, with no clusters or precipitates. The higher concentrations may be far more than the crystal can dissolve.", "A charged defect comes with free carriers or with other defects that balance its charge, and their own scattering is left out, as is any heat that carriers conduct. For a shallow dopant, the free carriers can scatter more than the dopant does.", "The charge's pull on the ions is included only within the supercell. In 16 tests in r²SCAN, carrying it on to 11 Å by Coulomb's law typically raised the added resistivity by about 10% (from −4 to +21%), so it's probably a little low here, unless other charges screen that pull. The rates at the lowest frequencies typically rose by half, and at most nearly threefold, while some others fell. In 56 more tests it moved the lowest resonance by over 10% in about a tenth, and at most by a factor of two.", "In r²SCAN the guest has moved 1.0 Å off the site of the C that it replaces, so it isn't a plain substitution, and is more like an interstitial beside a vacancy.", "Spin–orbit coupling is left out.", "In r²SCAN, the added resistivity at 1e20 per cm³ changes by 7.2% without the finest mesh of wavevectors, by relaxation times, and by 1.9% if the second neighbours' own force constants come from the strain alone.", "In the small supercell, one k-point leaves a force of up to 0.41 eV/Å in r²SCAN on the structure that was relaxed with several. So the defect feels its periodic images strongly there, and the other methods' differences from r²SCAN are less sure.", "The pure crystal's own force constants and scattering rates were calculated once beforehand, in 93 core-hours, which the runs below leave out.", "VASP prints its BRMIX warning once in a charged cell's first, rough run, since that starts from neutral atoms' density. That one is harmless."], "on r²SCAN": ["Left free, it lost some of the symmetry of r²SCAN's structure in the small supercell, but gained only 4 meV by that. The single k-point lacks that symmetry too and is the likely cause, so it was relaxed again with the symmetry held, and that is the structure used."], "on HSE06": ["Left free, it lost some of the symmetry of r²SCAN's structure in the small supercell, but gained under 1 meV by that. The single k-point lacks that symmetry too and is the likely cause, so it was relaxed again with the symmetry held, and that is the structure used."], "on PBEsol": ["Left free, it lost some of the symmetry of r²SCAN's structure in the small supercell, but gained only 1 meV by that. The single k-point lacks that symmetry too and is the likely cause, so it was relaxed again with the symmetry held, and that is the structure used."]}, "run_times": ["r²SCAN relaxation in VASP, 4 runs (64 to 216 atoms): 214 to 1,762 s each on 32 vCPUs (AMD EPYC, Intel Xeon).", "r²SCAN relaxation in VASP (64 atoms): 54 s on 16 vCPUs (AMD EPYC).", "r²SCAN force constants in VASP (64 atoms): 1,071 s on 16 vCPUs (AMD EPYC).", "the change in the force constants, and the supercell's stability, 5 runs: 1 to 3 s each on 4 vCPUs (AMD EPYC, Intel Xeon).", "r²SCAN force constants in VASP, 5 runs (216 atoms): 743 to 1,810 s each on 32 vCPUs (AMD EPYC, Intel Xeon).", "the change in the force constants, matched between the supercells, 3 runs: 1 to 2 s each on 4 vCPUs (Intel Xeon).", "the T-matrix, and the Boltzmann equation in phono3py, 3 runs: 290 to 349 s each on 16 vCPUs (AMD EPYC, Intel Xeon).", "the scattering's phase shifts, for any resonances, 3 runs: 89 to 117 s each on 16 vCPUs (AMD EPYC).", "HSE06 relaxation in VASP, 2 runs (64 atoms): 179 to 265 s each on 16 vCPUs (AMD EPYC, Intel Xeon).", "HSE06 force constants in VASP (64 atoms): 872 s on 16 vCPUs (AMD EPYC).", "PBEsol relaxation in VASP, 2 runs (64 atoms): 61 to 73 s each on 16 vCPUs (AMD EPYC, Intel Xeon).", "PBEsol force constants in VASP (64 atoms): 162 s on 16 vCPUs (Intel Xeon)."]}